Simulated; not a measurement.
{"material": "IrPdB", "space_group": "Fdd2 (43)", "method": "Plane-wave PAW DFT in our DFT code, on a perfect, fully ordered crystal, which may really be disordered, or stable only at another pressure or temperature. The main method, r²SCAN, relaxed it at 0 K within its space group, and searched its primitive cell for a lower electronic or magnetic state. Its Fermi surface is in r²SCAN, PBEsol, LAK (the meta-GGA of Lebeda, Aschebrock and Kümmel), HSE06 and r²SCAN with spin–orbit coupling, all from that structure and any moments, with no further search. Spin–orbit coupling is left out unless it's named. The interpolated bands were cut into sheets at a row of energies, for a thermal mean at 295 K, and Chambers's formula was summed over the electrons' semiclassical orbits on them, without magnetic breakdown. Except in any section on phonons, the scattering isn't calculated. Every state is assumed to have either the same mean free path λ or the same relaxation time, whose size then cancels from the weak-field Hall coefficient. In r²SCAN with spin–orbit coupling the sheets are the program's coarser ones, since the run with the usual ones failed. The Hall tensors for assumed scattering in r²SCAN with spin–orbit coupling, at 295 K, and any bands' parts of them, come instead from further runs, in which our own code summed the weak-field limit of Chambers's formula over the sheets' triangles, with no orbits. Those sheets were cut at the usual accuracy, though in r²SCAN with spin–orbit coupling without the program's optional refinement.", "definitions": "The Hall tensor R is that of E = (R B) × J, and is negative for electrons. Its mean is a third of its trace. The Hall density is 1/|eR|, from that mean, and counts the carriers only for a single round pocket. ρλ is the resistivity times an equal path, and its mean is that of the mean conductivity. The Hall mobility is the size of the mean R over the mean resistivity, so in an anisotropic metal it mixes directions. It's left out where the anisotropy is extreme, or puts it above the mobility for every choice of axes. The ballistic conductance is per area of the named plane. x lies along a, y in the plane of a and b, and z at right angles to both.", "tests": "Our tests, as shares of a Hall tensor's largest component (or of 0.5e-10 m³/C, if that is more), for assumed scattering: in the main method, finer meshes and sheets moved about 4,000 metals' tensors at 0 K by a median 0.3%, about one in 100 by over 10%, and the worst by 56%. Our own sum over the triangles stands in for the orbits where the usual sheets failed, where ρλ differs over tenfold between directions, or where the tensors at 0 and 295 K lie very far apart. In PBEsol, VASP with BoltzTraP2 repeated 131 cells of up to 8 atoms within a median 2.5% for equal paths and 5% for equal times, though a tenth were over about 20% off, and the worst 73%. The finer settings moved the mean transverse magnetoresistance at 100 T nm by a median 0.3% of itself and up to 20%, where it's over 0.001%. HSE06's k-mesh is twice as coarse as the others', and neither it nor the phonons' meshes were tested.", "lab_check": "Our Hall coefficients missed their lab check, which was fixed beforehand for equal paths. In 15 nonmagnetic compounds at room temperature, two of them silicides and none an aluminide, the main method's differed from the measured ones by a median 59%, with one sign wrong, and 5 of 14 elements' signs were wrong too. For equal times the compounds' differed by 57%, with no sign wrong. With the phonons' own scattering they differed by 39%, with no sign wrong, in the 14 that gave a value. Most of the measurements are of films or were read off figures, and three doubtful ones were left out. Other studies of three of our worst misses, which we looked for only afterwards, differ from those used by up to tenfold and lie nearer to ours, so these figures may overstate our errors up to twofold.", "doubts": ["Some of these results are doubtful; see the notes after them."], "with_the_phonons'_scattering": "Its phonons weren't calculated, so its stability is unchecked too.", "Hall_coefficient_at_295_K_for_assumed_scattering_1e-10_m3_C": {"r²SCAN": {"equal_mean_free_paths": {"field along a": -4.86, "field along b": -0.982, "field along c": 1.17, "mean": -1.56}, "equal_relaxation_times": {"field along a": -4.01, "field along b": -0.45, "field along c": 2.47, "mean": -0.664}}, "PBEsol": {"equal_mean_free_paths": {"field along a": -4.74, "field along b": -0.942, "field along c": 1.28, "mean": -1.47}, "equal_relaxation_times": {"field along a": -3.94, "field along b": -0.275, "field along c": 2.37, "mean": -0.614}}, "LAK": {"equal_mean_free_paths": {"field along a": -4.87, "field along b": -0.953, "field along c": 1.13, "mean": -1.57}, "equal_relaxation_times": {"field along a": -3.99, "field along b": -0.623, "field along c": 2.49, "mean": -0.709}}, "HSE06": {"equal_mean_free_paths": {"field along a": -6.18, "field along b": -0.009, "field along c": 0.193, "mean": -2.0}, "equal_relaxation_times": {"field along a": -5.84, "field along b": 0.12, "field along c": 2.17, "mean": -1.18}}, "r²SCAN with spin–orbit coupling": {"equal_mean_free_paths": {"field along a": -4.66, "field along b": -0.975, "field along c": 2.27, "mean": -1.12}, "equal_relaxation_times": {"field along a": -3.79, "field along b": -0.911, "field along c": 3.28, "mean": -0.476}}}, "its_mean_for_equal_paths": {"sign": "All 5 methods with a value have it negative, though they share that assumption.", "range_across_methods_1e-10_m3_C": 0.88, "as_percent_of_their_mean_size": 57.0}, "from_that_mean": {"r²SCAN": {"sign": "as of electrons", "Hall_density_1e22_per_cm3": 4.01, "Hall_density_per_atom": 0.496, "Hall_mobility_for_each_nm_of_path_cm2_V_s": 0.928}, "PBEsol": {"sign": "as of electrons", "Hall_density_1e22_per_cm3": 4.26, "Hall_density_per_atom": 0.528, "Hall_mobility_for_each_nm_of_path_cm2_V_s": 0.886}, "LAK": {"sign": "as of electrons", "Hall_density_1e22_per_cm3": 3.98, "Hall_density_per_atom": 0.493, "Hall_mobility_for_each_nm_of_path_cm2_V_s": 0.919}, "HSE06": {"sign": "as of electrons", "Hall_density_1e22_per_cm3": 3.12, "Hall_density_per_atom": 0.387, "Hall_mobility_for_each_nm_of_path_cm2_V_s": 1.1}, "r²SCAN with spin–orbit coupling": {"sign": "as of electrons", "Hall_density_1e22_per_cm3": 5.55, "Hall_density_per_atom": 0.688, "Hall_mobility_for_each_nm_of_path_cm2_V_s": 0.614}}, "by_band_in_r²SCAN_for_equal_paths": {"about": "The bands near the Fermi level, upwards in energy, but for those with next to no part. Two that a screw axis sticks together on a face of the zone count as one.", "bands": [{"percent_of_the_conductivity": 0.1, "part_of_the_mean_Hall_coefficient_1e-10_m3_C": 0.052}, {"percent_of_the_conductivity": 4.3, "part_of_the_mean_Hall_coefficient_1e-10_m3_C": 0.729}, {"percent_of_the_conductivity": 45.2, "part_of_the_mean_Hall_coefficient_1e-10_m3_C": 2.5}, {"percent_of_the_conductivity": 44.9, "part_of_the_mean_Hall_coefficient_1e-10_m3_C": -3.98}, {"percent_of_the_conductivity": 5.5, "part_of_the_mean_Hall_coefficient_1e-10_m3_C": -0.863}]}, "magnetoresistance": {"about": "The rise of the resistivity in a field, in % and to no finer than 0.001, for equal paths. It depends only on the field times the path. A mean is over fields and currents along x, y and z. These values have no lab check.", "transverse_mean": {"r²SCAN": {"100 T nm": 1.7, "1000 T nm": 50.0}, "PBEsol": {"100 T nm": 1.7, "1000 T nm": 49.0}, "LAK": {"100 T nm": 1.7, "1000 T nm": 51.0}, "HSE06": {"100 T nm": 1.6, "1000 T nm": 56.0}, "r²SCAN with spin–orbit coupling": {"100 T nm": 1.5, "1000 T nm": 47.0}}, "longitudinal_mean": {"r²SCAN": {"100 T nm": 0.99, "1000 T nm": 22.0}, "PBEsol": {"100 T nm": 0.98, "1000 T nm": 22.0}, "LAK": {"100 T nm": 0.96, "1000 T nm": 22.0}, "HSE06": {"100 T nm": 0.83, "1000 T nm": 20.0}, "r²SCAN with spin–orbit coupling": {"100 T nm": 0.83, "1000 T nm": 19.0}}, "in_r²SCAN_at_100_T_nm": {"field along x": {"current along x": 0.83, "current along y": 2.1, "current along z": 0.87}, "field along y": {"current along x": 1.6, "current along y": 1.4, "current along z": 1.8}, "field along z": {"current along x": 1.5, "current along y": 2.3, "current along z": 0.76}}}, "Fermi_surface": {"r²SCAN": {"rho_lambda_1e-16_ohm_m2": {"along a": 14.4, "along b": 25.5, "along c": 14.3, "mean": 16.8}, "mean_speed_1e5_m_s": 3.82, "ballistic_conductance_1e15_S_m2": {"(001)": 0.498, "(100)": 0.486, "(010)": 0.331, "(110)": 0.443, "(101)": 0.486, "(011)": 0.462, "(111)": 0.464}}, "PBEsol": {"rho_lambda_1e-16_ohm_m2": {"along a": 14.3, "along b": 24.8, "along c": 14.1, "mean": 16.5}, "mean_speed_1e5_m_s": 3.61, "ballistic_conductance_1e15_S_m2": {"(001)": 0.505, "(100)": 0.493, "(010)": 0.337, "(110)": 0.45, "(101)": 0.49, "(011)": 0.47, "(111)": 0.468}}, "LAK": {"rho_lambda_1e-16_ohm_m2": {"along a": 14.5, "along b": 26.0, "along c": 14.6, "mean": 17.1}, "mean_speed_1e5_m_s": 3.84, "ballistic_conductance_1e15_S_m2": {"(001)": 0.487, "(100)": 0.48, "(010)": 0.327, "(110)": 0.437, "(101)": 0.479, "(011)": 0.451, "(111)": 0.456}}, "HSE06": {"rho_lambda_1e-16_ohm_m2": {"along a": 15.0, "along b": 32.5, "along c": 14.8, "mean": 18.2}, "mean_speed_1e5_m_s": 4.66, "ballistic_conductance_1e15_S_m2": {"(001)": 0.466, "(100)": 0.458, "(010)": 0.277, "(110)": 0.405, "(101)": 0.465, "(011)": 0.426, "(111)": 0.436}}, "r²SCAN with spin–orbit coupling": {"rho_lambda_1e-16_ohm_m2": {"along a": 15.7, "along b": 28.2, "along c": 15.4, "mean": 18.3}, "mean_speed_1e5_m_s": 3.5, "ballistic_conductance_1e15_S_m2": {"(001)": 0.457, "(100)": 0.443, "(010)": 0.302, "(110)": 0.403, "(101)": 0.448, "(011)": 0.423, "(111)": 0.426}}}, "at_0_K": {"Hall_coefficient_1e-10_m3_C": {"r²SCAN": {"equal_mean_free_paths": {"field along a": -5.42, "field along b": -1.1, "field along c": 1.7, "mean": -1.61}, "equal_relaxation_times": {"field along a": -4.28, "field along b": -0.619, "field along c": 2.52, "mean": -0.793}}}, "largest_change_of_a_component_with_finer_meshes_and_sheets_in_r²SCAN": {"equal_mean_free_paths": {"1e-10_m3_C": 0.008, "percent_of_the_largest_component": 0.1}, "equal_relaxation_times": {"1e-10_m3_C": 0.015, "percent_of_the_largest_component": 0.3}}}, "copper_calculated_likewise": {"Hall_coefficient_at_295_K_1e-10_m3_C": {"with_the_phonons'_scattering": {"r²SCAN": -0.399, "PBEsol": -0.389, "RPBE": -0.477}, "equal_mean_free_paths": {"r²SCAN": -0.357, "PBEsol": -0.358, "LAK": -0.35, "HSE06": -0.375}, "equal_relaxation_times": {"r²SCAN": -0.452, "PBEsol": -0.453, "LAK": -0.444, "HSE06": -0.472}}, "transverse_magnetoresistance_at_100_T_nm_percent": {"r²SCAN": 0.027, "PBEsol": 0.027, "LAK": 0.027, "HSE06": 0.028}}, "structure_in_r²SCAN": {"conventional_cell": {"lengths_A": [8.7925, 10.1754, 6.6452], "angles_deg": [90.0, 90.0, 90.0]}, "primitive_vectors_A": [[0.0, 5.0877, 3.3226], [4.3962, 0.0, 3.3226], [4.3962, 5.0877, 0.0]], "fractional_sites": [["Ir", 0.1207, 0.8794, 0.1449], ["Ir", 0.8794, 0.1207, 0.855], ["Ir", 0.1051, 0.395, 0.1293], ["Ir", 0.395, 0.1051, 0.3706], ["Pd", 0.6181, 0.5636, 0.6116], ["Pd", 0.5636, 0.6181, 0.2068], ["Pd", 0.6384, 0.0432, 0.6319], ["Pd", 0.0432, 0.6384, 0.6864], ["B", 0.4436, 0.0922, 0.0284], ["B", 0.0922, 0.4436, 0.4358], ["B", 0.2216, 0.8142, 0.8064], ["B", 0.8142, 0.2216, 0.1578]]}, "notes_on_the_results": {"doubts": ["In HSE06 the program warned of a possible lower state, with a gap or unpaired spins, though true metals can get that warning too. None was searched for.", "In r²SCAN its bands' parts of the mean Hall coefficient for equal paths nearly cancel, so unequal scattering could change even its sign."]}, "run_times": ["r²SCAN relaxation of the crystal, with a search for lower electronic states, in our DFT code (12 atoms): 385 s on 32 vCPUs (AMD EPYC).", "r²SCAN Fermi sheets at 295 K, with their orbits in a magnetic field, in our DFT code (12 atoms): 759 s on 16 vCPUs (Intel Xeon).", "r²SCAN Fermi sheets at 0 K, with their orbits in a magnetic field, in our DFT code, 2 runs (12 atoms): 133 to 403 s each on 16 vCPUs (AMD EPYC 9755, Intel Xeon).", "PBEsol Fermi sheets at 295 K, with their orbits in a magnetic field, in our DFT code (12 atoms): 143 s on 16 vCPUs (AMD EPYC 9R45).", "LAK Fermi sheets at 295 K, with their orbits in a magnetic field, in our DFT code (12 atoms): 361 s on 16 vCPUs (Intel Xeon).", "HSE06 Fermi sheets at 295 K, with their orbits in a magnetic field, in our DFT code (12 atoms): 414 s on 16 vCPUs (Intel Xeon).", "r²SCAN with spin–orbit coupling Fermi sheets at 295 K, with their orbits in a magnetic field, in our DFT code, in which at least one calculation stopped for want of memory: 783 s on 16 vCPUs (AMD EPYC 9755).", "r²SCAN with spin–orbit coupling Fermi sheets at 295 K, with their orbits in a magnetic field, in our DFT code (12 atoms): 268 s on 16 vCPUs (Intel Xeon).", "r²SCAN with spin–orbit coupling Fermi sheets at 295 K, for the sum over their triangles, in our DFT code (12 atoms): 350 s on 16 vCPUs (AMD EPYC)."]}